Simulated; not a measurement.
{"subject": "Diffusion of one Co adatom on one layer of pseudomorphic Ru on Cu(111)", "series": ["Adatoms on one layer of pseudomorphic Ru on Cu(111), in which the adatom changes", "Co adatoms on Cu(111), with a pseudomorphic cap beneath them, in which the cap changes"], "substrate": "The cell has Cu₄₈Ru₁₆ and one adatom, in 10.08 × 10.08 Å at 60°, and is 21.7 Å high. It was cut from the fcc crystal (a = 3.564 Å in PBEsol), with close-packed rows along x, and its lowest 32 atoms are held. The added element's arrangement is a chosen model, begun on the sites that continue the metal's own stacking, and wasn't compared with others, such as mixed, clustered or misfitted ones. The clean slab was relaxed in each semilocal method, also from one random shake, which found nothing lower by over 0.02 eV. The lowest site's slab was also relaxed without its adatom. That found nothing lower in RPBE. It ended under that clean slab, by 0.09 eV in PBEsol (with atoms moved by up to 0.9 Å) and 0.73 eV in r²SCAN+rVV10 (with atoms moved by up to 1.0 Å). So there adsorption energies count from that reconstructed layer, which this cell's size may select, and whose arrangement the site may or may not share. The clean surface's other values, the changes from it and the names of places are of the first structure. No other reconstruction was tried, whatever the real face does.", "method": {"PBEsol": "Plane-wave PAW in the DFT code, with a cutoff of 420 eV (the middle of a smooth one), 3 × 3 k-points centred on Γ, Gaussian smearing of 0.15 eV extrapolated to zero, and a dipole correction. Spin is collinear, with a free moment. Each site and saddle is converged to 0.03 eV/Å on DFT's own forces, and each saddle's DFT curvature along its path is negative or nearly zero, unless a doubt says otherwise. Forces had an SCF tolerance of 1e-6 eV an atom, which is looser than the default. Each energy had the default, and the program's search for lower electronic states. In a magnetic slab that search keeps the order of the slab's moments.", "r²SCAN+rVV10": "Converged in the same way at its own lattice constant (-0.1%), with a cutoff of 510 eV. PBEsol's points didn't give its barriers, so it had a search of its own, from those paths.", "RPBE": "Converged in the same way at its own lattice constant (+3.1%), with a cutoff of 420 eV. PBEsol's points didn't give its barriers, so it had a search of its own, from those paths.", "search": "The learned potential PET-OMat-S v1.0.0 and then PET-OMAD-S v1.0.0, corrected to this case's 114 PBEsol points, proposed the structures. From 6 unlike places it found 16 sites and traced 27 paths between sites. Exchange with the surface's atoms isn't covered. Every energy here is DFT's, but which sites a saddle joins, and the stability of each point in other directions, rest on that corrected potential.", "left_out": "The energies have no zero-point or thermal part, and no spin–orbit coupling. The cell is neutral, and the surface has no defects but those named."}, "known_errors": ["No measurement on a strained, capped, alloyed or partly covered metal was compared. Against 87 measured barriers on flat faces, mostly of metals, r²SCAN+rVV10's median error is 26% (0.08 eV), more often too high than too low, which misses our mark of 20%. Between cases that share an adatom or a substrate and differ by over 0.1 eV, it has the right order in 169 of 186 pairs, with a mean error of 47% of the mean difference. The measurements have errors too, and those of different laboratories sometimes differ severalfold. On the 67 that all three have, the median errors are 25% in r²SCAN+rVV10, 26% in PBEsol and 19% in RPBE.", "Against 26 measured adsorption energies of metal atoms, nearly all on metals, r²SCAN+rVV10's median error is 26% (0.53 eV; always guessing the measured median gives 15%), and it binds too strongly in 21. That misses our mark of 10%.", "A harder search from other starts, begun on another potential, was made for 24 random cases of this sort. It changed none of 31 barriers by over 0.03 eV, and 2 more had a value in only one of the searches. Rearranged structures are only met by chance, and it met one over 0.1 eV below the usual search's lowest in 1 of those cases. In one its lowest site was 1.6 eV (20%) higher.", "In 15 random cases on flat metals, two more layers with a finer k-mesh and more vacuum changed barriers by a mean of 0.01 eV (2% of their mean size) and at most 0.03 eV, and adsorption energies by a mean of 0.04 eV (1% or less of their mean size) and at most 0.14 eV. In 1 case the larger cell gave no barrier. In one more the two cells' lowest sites were unlike structures, 2.8 eV apart.", "In 11 random cases on flat metals, a wider cell changed barriers by a mean of 0.01 eV (3% of their mean size) and at most 0.07 eV, and adsorption energies by a mean of 0.04 eV (1% of their mean size) and at most 0.11 eV. In one more the two cells' lowest sites were unlike structures, 1.1 eV apart."], "meanings": "An adsorption energy is from the clean slab and the free atom, and is negative where the atom binds. A barrier for hopping is the highest saddle on the lowest route that was found from the adatom's lowest site to a copy of it, less that site's energy. A structure counts as rearranged, and not as a site, if an atom of the slab has left its place, or if the adatom lies over 2 Å below where it would touch the slab from above (by covalent radii).", "doubts": ["Some of these results are doubtful; see the notes after them."], "energies_eV": {"barrier for hopping, in the easiest direction": {"PBEsol": 0.334}, "adsorption energy": {"PBEsol": -5.308, "r²SCAN+rVV10": -4.625, "RPBE": -4.016}, "adsorption energy in the rearranged structure": {"PBEsol": -5.79}}, "not_found": ["The barrier for hopping in the easiest direction isn't given in r²SCAN+rVV10, as r²SCAN+rVV10's lowest route runs below the site from which it starts, by 0.24 eV on the corrected potential, so the atom may be trapped on the way. That route's top lies 0.55 eV above the site."], "agreement_between_methods": ["The barrier for hopping spans 0.106 eV among these 2 methods, or 38% of their mean size.", "The adsorption energy spans 1.292 eV among these 3 methods, or 28% of their mean size.", "They agree on the sign of each energy that more than one of them gives."], "routes_in_PBEsol": {"barrier for hopping, in the easiest direction": "Routes of this height span the whole plane. On the corrected potential one of them has 6 moves, of 0.6, 0.5, 0.8, 0.8, 0.5 and 0.6 Å, and advances by (-1.2, 2.2) Å. At its highest saddle it is mostly the surface's atoms that move."}, "sites_and_saddles_in_PBEsol": {"lowest site": {"nearest_neighbours_A": "3 Ru at 2.30", "height_over_the_clean_slab's_outermost_atom_A": 2.43, "most_displaced_atom_of_the_slab": "Cu, by 0.81 Å", "adatom's_Bader_charge_e": 0.13, "adatom's_Hirshfeld_moment_muB": 1.51, "cell's_moment_muB": 1.55, "atoms_around_the_adatom_A": "Co 0.00 0.00 0.00; Ru 0.00 -1.61 -1.65; Ru -1.39 0.80 -1.65; Ru 1.39 0.80 -1.65; Ru 2.32 -1.34 -2.52; Ru -2.32 -1.34 -2.53; Ru 0.00 2.68 -2.52; Cu 0.00 0.00 -3.78"}, "saddle of the hop": {"energy_over_the_lowest_site_eV": 0.334, "nearest_neighbours_A": "1 Ru at 2.29, 1 Ru at 2.30, 1 Ru at 2.36", "height_over_the_clean_slab's_outermost_atom_A": 1.8, "most_displaced_atom_of_the_slab": "Ru, by 0.89 Å", "adatom's_Bader_charge_e": 0.18, "adatom's_Hirshfeld_moment_muB": 1.47, "cell's_moment_muB": 2.19, "adatom's_rough_share_of_the_motion_along_the_path": 0.0, "atoms_around_the_adatom_A": "Co 0.00 0.00 0.00; Ru 1.39 0.33 -1.79; Ru -1.34 0.53 -1.80; Ru 0.04 -1.88 -1.43; Ru 0.10 2.49 -1.30; Ru -2.42 -1.76 -1.88; Ru 2.56 -1.92 -1.88; Ru -2.55 2.55 -0.91; Cu 0.03 -0.39 -3.87; Ru 2.59 2.53 -1.77; Ru -3.74 0.38 -1.81"}, "other site 1": {"energy_over_the_lowest_site_eV": 0.028, "nearest_neighbours_A": "1 Ru at 2.28, 1 Ru at 2.39, 1 Ru at 2.40, 1 Ru at 2.64, 1 Ru at 2.67", "height_over_the_clean_slab's_outermost_atom_A": 1.29, "most_displaced_atom_of_the_slab": "Ru, by 1.28 Å, with its neighbours 1 Ru at 2.41, 1 Ru at 2.51, 1 Ru at 2.52, 1 Ru at 2.53, 1 Ru at 2.62 Å", "adatom's_Bader_charge_e": 0.16, "adatom's_Hirshfeld_moment_muB": 1.55, "cell's_moment_muB": 3.37, "atoms_around_the_adatom_A": "Co 0.00 0.00 0.00; Ru -0.03 1.73 -1.49; Ru 1.26 -1.61 -1.24; Ru -1.27 -1.61 -1.24; Ru 2.31 0.66 -1.09; Ru -2.35 0.65 -1.08; Ru 1.52 2.92 -0.07; Ru -1.55 2.93 -0.06; Cu -1.25 -0.09 -3.35; Cu 1.23 -0.09 -3.36; Ru -0.01 -3.82 -1.43; Cu -0.01 -2.29 -3.46"}, "other site 2": {"energy_over_the_lowest_site_eV": 0.018, "nearest_neighbours_A": "1 Ru at 2.30, 1 Ru at 2.37, 1 Ru at 2.38, 1 Ru at 2.66, 1 Ru at 2.76", "height_over_the_clean_slab's_outermost_atom_A": 1.58, "most_displaced_atom_of_the_slab": "Ru, by 1.24 Å, with its neighbours 1 Ru at 2.44, 1 Ru at 2.50, 1 Ru at 2.51, 1 Ru at 2.56, 1 Ru at 2.57 Å", "adatom's_Bader_charge_e": 0.18, "adatom's_Hirshfeld_moment_muB": 1.58, "cell's_moment_muB": 0.12, "atoms_around_the_adatom_A": "Co 0.00 0.00 0.00; Ru -0.96 1.25 -1.68; Ru 1.73 0.62 -1.51; Ru 0.65 -1.72 -1.51; Ru -1.79 -1.28 -1.51; Ru 0.67 2.64 -0.45; Ru -2.36 2.78 -0.39; Cu 0.49 -0.03 -3.66; Ru -3.33 0.66 -1.48; Ru 3.18 -1.78 -1.60; Ru -0.90 -3.64 -1.68"}, "other site 3": {"energy_over_the_lowest_site_eV": 0.27, "nearest_neighbours_A": "1 Ru at 2.28, 2 Ru at 2.29", "height_over_the_clean_slab's_outermost_atom_A": 1.83, "most_displaced_atom_of_the_slab": "Ru, by 0.87 Å", "adatom's_Bader_charge_e": 0.18, "adatom's_Hirshfeld_moment_muB": 1.37, "atoms_around_the_adatom_A": "Co 0.00 0.00 0.00; Ru 0.03 -1.72 -1.49; Ru 1.34 0.60 -1.76; Ru -1.36 0.67 -1.72; Ru -0.03 2.76 -1.81; Ru -2.46 -1.59 -1.95; Ru 2.50 -1.62 -1.93; Cu 0.01 -0.19 -3.85; Ru -2.50 2.80 -0.96; Ru 2.53 2.77 -1.76"}, "rearranged structure": {"energy_over_the_lowest_site_eV": -0.482, "nearest_neighbours_A": "1 Ru at 2.34, 2 Ru at 2.41, 2 Ru at 2.54", "height_over_the_clean_slab's_outermost_atom_A": 1.18, "most_displaced_atom_of_the_slab": "Ru, by 1.45 Å, with its neighbours 1 Co at 2.34, 2 Ru at 2.41, 2 Cu at 2.47, 1 Cu at 2.48, 2 Ru at 2.56, 1 Ru at 2.65 Å", "adatom's_Bader_charge_e": 0.14, "adatom's_Hirshfeld_moment_muB": 1.41, "cell's_moment_muB": 2.56, "atoms_around_the_adatom_A": "Co 0.00 0.00 0.00; Ru -1.58 0.91 -1.46; Ru 2.14 0.25 -1.08; Ru 0.86 -1.98 -1.08; Ru -1.61 -1.62 -1.12; Ru 0.60 2.21 -1.12; Ru -3.24 0.03 0.04; Ru -1.65 2.79 0.04; Cu 0.88 -0.51 -3.22; Cu -0.32 1.68 -3.44; Cu -1.61 -0.56 -3.44; Ru 3.44 -1.99 -1.31"}}, "in_the_other_searches": {"r²SCAN+rVV10": {"lowest site": {"nearest_neighbours_A": "1 Ru at 2.34, 1 Ru at 2.40, 1 Ru at 2.48, 1 Ru at 2.54", "size_of_the_adatom's_moment_muB": 2.08}, "saddle of the easiest hop": {"nearest_neighbours_A": "1 Ru at 2.35, 1 Ru at 2.43, 1 Ru at 2.46, 1 Ru at 2.69", "size_of_the_adatom's_moment_muB": 2.24}}, "RPBE": {"lowest site": {"nearest_neighbours_A": "3 Ru at 2.36", "size_of_the_adatom's_moment_muB": 1.74}, "saddle of the easiest hop": {"nearest_neighbours_A": "1 Ru at 2.33, 1 Ru at 2.34, 1 Ru at 2.39", "size_of_the_adatom's_moment_muB": 1.75}}}, "clean_surface": {"work_function_eV": {"PBEsol": 5.6, "r²SCAN+rVV10": 5.63, "RPBE": 5.3}, "top_layer's_d_band_centre_from_the_Fermi_level_eV": {"PBEsol": {"Ru": -1.57}}, "largest_Hirshfeld_moment_of_an_atom_muB": {"PBEsol": 0.0, "r²SCAN+rVV10": 0.73, "RPBE": 0.0}}, "free_atom": {"moment_muB": {"PBEsol": 3.0, "r²SCAN+rVV10": 3.0, "RPBE": 3.0}}, "notes_on_the_results": {"doubts": ["The search in r²SCAN+rVV10 ended with a site or path that DFT hadn't converged and that might change a barrier.", "The search in r²SCAN+rVV10 stopped at its limit of paths or time, with rival routes untraced, so a barrier may be too high, and the direction that is called the easiest is only the easiest that was found.", "The search met a structure in which the atom has gone beneath the surface, or displaced or reacted with its atoms, and which is 0.48 eV lower in PBEsol, 0.21 eV lower in r²SCAN+rVV10 and 0.30 eV lower in RPBE. So any barriers are those of a metastable adatom, and the barrier to that structure, which wasn't calculated, may be lower.", "In r²SCAN+rVV10 a path between sites that is lower than the hop leads down into a rearranged structure, on the corrected potential. It wasn't counted as a hop, so the atom may well sink or react before it hops, and no rates are given.", "The separate search in RPBE gave a lower barrier for hopping in the easiest direction. Its saddle isn't quite PBEsol's, so the difference may be a missed path's, and not the functional's.", "For the other site 3, the program warned in PBEsol of cancelled moments.", "For the lowest site and rearranged structure, the program warned in r²SCAN+rVV10 that it couldn't confirm the electronic state as the lowest.", "The clean slab is magnetic in r²SCAN+rVV10 (up to 0.73 μB on an atom), but not in PBEsol and RPBE. That magnetism may be an error of the functional, which its values then carry."]}, "run_times": ["r²SCAN+rVV10 relaxation of a bulk metal in the DFT code (1 atoms): 8 s on 8 vCPUs (AMD EPYC).", "r²SCAN+rVV10 relaxation of a clean slab (64 atoms): 1,326 s on 16 vCPUs (AMD EPYC).", "PBEsol relaxation of a bulk metal in the DFT code (1 atoms): 7 s on 8 vCPUs (AMD EPYC).", "PBEsol relaxation of a clean slab, 2 runs (64 atoms): 56 to 184 s each on 16 vCPUs (AMD EPYC).", "search for sites and paths on the learned potential PET-OMat-S v1.0.0 (65 atoms): 1,900 s on 8 vCPUs (AMD EPYC).", "PBEsol single points that steer the search in the DFT code, 35 runs (65 atoms): 86 to 637 s each on 16 vCPUs (AMD EPYC, AMD EPYC 9755, Intel Xeon, Intel Xeon 6975P-C, Intel Xeon Platinum 8488C).", "search for sites and paths on the learned potential PET-OMAD-S v1.0.0, corrected to the DFT points so far, 8 runs (65 atoms): 567 to 5,489 s each on 16 vCPUs (AMD EPYC).", "PBEsol points that settle a minimum, and its search for lower states, in the DFT code, 5 runs (65 atoms): 290 to 1,444 s each on 16 vCPUs (AMD EPYC, Intel Xeon).", "PBEsol points that settle a saddle, and its search for lower states, in the DFT code, 6 runs (65 atoms): 430 to 1,328 s each on 16 vCPUs (AMD EPYC, AMD EPYC 9755, Intel Xeon, Intel Xeon 6975P-C).", "PBEsol single point of a clean slab, with the search for lower states, in the DFT code (64 atoms): 175 s on 16 vCPUs (AMD EPYC).", "PBEsol states of a free atom in the DFT code (1 atoms): 26 s on 8 vCPUs (AMD EPYC).", "r²SCAN+rVV10 single point of a clean slab, with the search for lower states, in the DFT code (64 atoms): 1,122 s on 16 vCPUs (Intel Xeon).", "r²SCAN+rVV10 states of a free atom in the DFT code (1 atoms): 152 s on 8 vCPUs (AMD EPYC).", "r²SCAN+rVV10 points that settle a minimum, and its search for lower states, in the DFT code, 6 runs (65 atoms): 1,855 to 7,337 s each on 16 vCPUs (AMD EPYC, Intel Xeon).", "r²SCAN+rVV10 points that settle a saddle, and its search for lower states, in the DFT code, 8 runs (65 atoms): 2,329 to 11,682 s each on 16 vCPUs (AMD EPYC, AMD EPYC 9755, Intel Xeon, Intel Xeon 6975P-C).", "search for sites and paths on the learned potential PET-OMat-S v1.0.0, corrected to the DFT points so far, 17 runs (65 atoms): 434 to 10,803 s each on 16 vCPUs (AMD EPYC, Intel Xeon).", "r²SCAN+rVV10 single points that steer the search in the DFT code, 42 runs (65 atoms): 581 to 4,127 s each on 16 vCPUs (AMD EPYC, AMD EPYC 9755, Intel Xeon, Intel Xeon 6975P-C).", "r²SCAN+rVV10 single points that steer the search in the DFT code, 18 runs (65 atoms): 32 to 80 s each on one H100.", "r²SCAN+rVV10 points that settle a saddle, and its search for lower states, in the DFT code, 13 runs (65 atoms): 73 to 833 s each on one H100.", "r²SCAN+rVV10 points that settle a minimum, and its search for lower states, in the DFT code, 3 runs (65 atoms): 147 to 189 s each on one H100.", "RPBE relaxation of a bulk metal in the DFT code (1 atoms): 6 s on 8 vCPUs (AMD EPYC).", "RPBE relaxation of a clean slab, 2 runs (64 atoms): 102 to 521 s each on 16 vCPUs (AMD EPYC).", "RPBE single point of a clean slab, with the search for lower states, in the DFT code (64 atoms): 509 s on 16 vCPUs (AMD EPYC).", "RPBE states of a free atom in the DFT code (1 atoms): 30 s on 8 vCPUs (AMD EPYC).", "RPBE points that settle a minimum, and its search for lower states, in the DFT code, 7 runs (65 atoms): 346 to 956 s each on 16 vCPUs (AMD EPYC, Intel Xeon).", "RPBE points that settle a saddle, and its search for lower states, in the DFT code, 10 runs (65 atoms): 327 to 10,533 s each on 16 vCPUs (AMD EPYC, Intel Xeon).", "RPBE single points that steer the search in the DFT code, 15 runs (65 atoms): 107 to 565 s each on 16 vCPUs (AMD EPYC, AMD EPYC 9755, Intel Xeon, Intel Xeon 6975P-C).", "PBEsol points that settle a minimum, and its search for lower states, in the DFT code (65 atoms): 56 s on one H100.", "RPBE points that settle a minimum, and its search for lower states, in the DFT code (65 atoms): 70 s on one H100.", "PBEsol relaxation of a clean slab (64 atoms): 10 s on one H100.", "PBEsol single point of a clean slab, with the search for lower states, in the DFT code (64 atoms): 32 s on one H100.", "r²SCAN+rVV10 relaxation of a clean slab (64 atoms): 34 s on one H100.", "r²SCAN+rVV10 single point of a clean slab, with the search for lower states, in the DFT code (64 atoms): 73 s on one H100.", "RPBE relaxation of a clean slab (64 atoms): 14 s on one H100.", "RPBE single point of a clean slab, with the search for lower states, in the DFT code (64 atoms): 36 s on one H100."]}